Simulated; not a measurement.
{"formula": "Ag5Br2F5", "space_group": "P-1", "property": "Bader charges", "method": {"name": "r²SCAN, with Bader's analysis of the density", "program": "our DFT code", "known_error": "In our tests on over 100 crystals, our DFT code's and VASP's mean charges of an element differed by 0.01 e in the median, and by about 0.3 e at most, in perchlorates, where our DFT code's match a calculation with all the electrons."}, "notes": ["Sites are numbered by element in the order of the structure's list, and are given only where an element's atoms differ by 0.05 e or more.", "A Bader charge is not an oxidation state: in a salt it's usually smaller, and in an alloy it also counts how the atoms share the space.", "Our own script averages the atoms' charges, and gives any maximum of the density on a bond between two like atoms of a non-metal or metalloid to those atoms.", "The remaining notes are on the crystal's structure and ground state.", "r²SCAN can choose the wrong magnetic order, or give one to a crystal that really has none."], "caution": "The crystal's structure or ground state is in some doubt; see the notes after the results.", "structure": {"cell": {"a": 3.681, "b": 5.66, "c": 10.65, "alpha": 102.78, "beta": 100.78, "gamma": 82.27}, "sites": [["Ag", "1a", 0, 0, 0], ["Ag", "2i", 0.1828, 0.4741, 0.8276], ["Ag", "2i", 0.3141, 0.2358, 0.4396], ["Br", "2i", 0.2516, 0.9046, 0.2267], ["F", "1b", 0, 0, 0.5], ["F", "2i", 0.3307, 0.3094, 0.0552], ["F", "2i", 0.328, 0.5352, 0.6196]], "relaxed_in": "r²SCAN", "starting_structure": "a calculated one from the Alexandria database"}, "values": {"mean_charges_e": {"Ag": 0.84, "Br": -0.33, "F": -0.71}, "charges_of_unlike_sites_e": {"Ag1": 0.83, "Ag2": 0.75, "Ag3": 0.94}, "mean_basin_volumes_Å3": {"Ag": 17.9, "Br": 27.3, "F": 13.5}}, "ground_state": {"method": "r²SCAN", "program": "our DFT code", "energy_above_hull_meV_per_atom": 29, "magnetic_order": "antiferromagnetic"}, "notes_on_the_results": {"notes": ["The remaining notes are on the crystal's structure and ground state.", "The crystal's relaxation moved far from the starting structure.", "In r²SCAN, a gap as narrow as this crystal's is often half the real one, or less."]}, "run_times": {"this_property": ["Our DFT code, r²SCAN single point with Bader charges (24 atoms, 224 k-points, spin-polarised): 2.2 min on 16 vCPUs (Intel Xeon)."]}}